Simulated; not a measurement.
{"formula": "CuMnBr5", "space_group": "C2/c", "property": "electric field gradients and quadrupole couplings", "method": {"name": "r²SCAN+U+rVV10 (U = 3 eV on Cu and 1.7 eV on Mn)", "program": "dft", "known_error": "In our tests on 74 crystals, none a known magnet or with a U, 83 quadrupole couplings lay typically 10% from the measured ones, but small ones can be far off, and in four salts with nearly degenerate d orbitals Fe's Mössbauer splittings were mostly 1.6 to 3 times too large."}, "notes": ["The gradients are for atoms at rest. Vzz is the tensor's principal value of largest size. A coupling is the size of eQVzz/h, for the isotope's tabulated quadrupole moment Q (Stone, IAEA, INDC(NDS)-0833, 2021). A site's number counts its element's sites in the structure's order.", "The gradients are those of the magnetic state, whose order, uneven filling of the orbitals or slight distortion can give a site a gradient or an asymmetry that the structure's symmetry forbids. Where it makes a site's atoms differ, the largest is given. An NQR line leaves out the hyperfine field of that order, which would split it.", "The remaining notes are on the crystal's structure and ground state.", "r²SCAN+U+rVV10 can choose the wrong magnetic order, or give one to a crystal that really has none."], "caution": "Some of these results are doubtful; see the notes after them.", "structure": {"cell": {"a": 6.988, "b": 12.179, "c": 9.424, "beta": 110.04}, "sites": [["Cu", "4e", 0, 0.2281, 0.25], ["Mn", "4c", 0.25, 0.25, 0], ["Br", "4e", 0, 0.8389, 0.25], ["Br", "8f", 0.0376, 0.3587, 0.4461], ["Br", "8f", 0.1716, 0.0958, 0.1443]], "relaxed_in": "r²SCAN+U+rVV10 (U = 3 eV on Cu and 1.7 eV on Mn)", "starting_structure": "a calculated one from the Alexandria database"}, "values": {"sites": {"Cu": {"Vzz_1e21_V_per_m2": -10.2, "asymmetry": 0.0, "Vzz_axis": "at 75° to its shortest bond (to Br)", "isotope": "63Cu", "quadrupole_coupling_size_MHz": 54.4, "highest_NQR_line_MHz": 27.2}, "Mn": {"Vzz_1e21_V_per_m2": 1.42, "asymmetry": 0.85, "isotope": "55Mn", "quadrupole_coupling_size_MHz": 11.3, "highest_NQR_line_MHz": 3.08}, "Br1": {"Vzz_1e21_V_per_m2": 30.2, "asymmetry": 0.58, "isotope": "79Br", "quadrupole_coupling_size_MHz": 225, "highest_NQR_line_MHz": 119}, "Br2": {"Vzz_1e21_V_per_m2": -29.0, "asymmetry": 0.38, "isotope": "79Br", "quadrupole_coupling_size_MHz": 216, "highest_NQR_line_MHz": 111}, "Br3": {"Vzz_1e21_V_per_m2": -31.8, "asymmetry": 0.39, "isotope": "79Br", "quadrupole_coupling_size_MHz": 237, "highest_NQR_line_MHz": 122}}}, "ground_state": {"method": "r²SCAN+U+rVV10", "program": "dft", "energy_above_hull_meV_per_atom": 90, "magnetic_order": "ferrimagnetic"}, "notes_on_the_results": {"notes": ["By Löwdin's projections, Cu's d orbitals hold 9.54 electrons, and dxy + dx²−y² − (dxz + dyz)/2 − dz² is −0.42, with z along the axis of Vzz. These counts move charge from anions to cations, so they compare only between sites with like neighbours, and to about 0.03 electron. A positive imbalance makes Vzz more positive, but uneven p orbitals, which aren't counted, often outweigh it.", "At Mn, Br1, Br2 and Br3, a coarser mesh of k-points may change the gradient by up to a quarter, or by 0.04 × 10²¹ V/m² where it is small.", "Where the asymmetry is near 1, Vzz's sign and axis say little.", "The remaining notes are on the crystal's structure and ground state.", "The electrons with a U may settle in several states, and this is the lowest that a search found in this cell.", "The crystal comes out as a metal with its U, which suits insulators: a U favours moments, and an order of charges or orbitals that would open a gap can be missed."]}, "run_times": {"this_property": ["r²SCAN+U+rVV10 single point with electric field gradients, 2 runs (14 atoms, spin-polarised): 99 s (245 k-points) and 3.4 min (567 k-points) on 16 vCPUs (Intel Xeon).", "r²SCAN+U+rVV10 single point (14 atoms, 240 k-points, spin-polarised): 87 s on 16 vCPUs (Intel Xeon).", "Together these used 1.7 vCPU-hours."]}}